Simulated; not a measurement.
{"formula": "SrPb(CN2)Cl2", "space_group": "Cm", "property": "electric field gradients and quadrupole couplings", "method": {"name": "r²SCAN", "program": "dft", "known_error": "In our tests on 74 crystals, 83 quadrupole couplings of various elements lay typically 10% from the measured ones, and within 25% four times in five, though small ones can be far off."}, "notes": ["The gradients are for atoms at rest. Vzz is the tensor's principal value of largest size. A coupling is the size of eQVzz/h, for the isotope's tabulated quadrupole moment Q (Stone, IAEA, INDC(NDS)-0833, 2021). A site's number counts its element's sites in the structure's order.", "Spin–orbit coupling is left out, which can move the gradients at and beside Pb. In our tests it moved some heavy elements' by next to nothing, and Bi's in Bi₂Se₃ by over half.", "We haven't compared a gradient at Pb with measurement, so the known error doesn't cover it.", "The remaining notes are on the crystal's structure and ground state.", "Without spin–orbit coupling, the gap in r²SCAN of a halide of Tl or Pb is typically about 10% too narrow.", "With spin–orbit coupling a gap in r²SCAN is usually too narrow, so it needn't be nearer the real one than the gap without."], "caution": "Some of these results are doubtful; see the notes after them.", "values": {"sites": {"Sr": {"Vzz_1e21_V_per_m2": 0.81, "asymmetry": 0.77, "isotope": "87Sr", "quadrupole_coupling_size_MHz": 5.96, "highest_NQR_line_MHz": 0.945}, "Pb": {"Vzz_1e21_V_per_m2": 9.58, "asymmetry": 0.82}, "C": {"Vzz_1e21_V_per_m2": -4.08, "asymmetry": 0.02}, "N1": {"Vzz_1e21_V_per_m2": 1.28, "asymmetry": 0.47, "isotope": "14N", "quadrupole_coupling_size_MHz": 0.63, "highest_NQR_line_MHz": 0.546}, "N2": {"Vzz_1e21_V_per_m2": -1.24, "asymmetry": 0.57, "isotope": "14N", "quadrupole_coupling_size_MHz": 0.615, "highest_NQR_line_MHz": 0.549}, "Cl1": {"Vzz_1e21_V_per_m2": 1.49, "asymmetry": 0.59, "Vzz_axis": "at 74° to its shortest bond (to Sr)", "isotope": "35Cl", "quadrupole_coupling_size_MHz": 2.95, "highest_NQR_line_MHz": 1.56}, "Cl2": {"Vzz_1e21_V_per_m2": 1.91, "asymmetry": 0.65, "Vzz_axis": "along a", "isotope": "35Cl", "quadrupole_coupling_size_MHz": 3.78, "highest_NQR_line_MHz": 2.02}}}, "structure": {"cell": {"a": 9.674, "b": 4.21, "c": 7.416, "beta": 97.99}, "sites": [["Sr", "2a", 0, 0, 0], ["Pb", "2a", 0.3693, 0, 0.5478], ["C", "2a", 0.6815, 0, 0.7618], ["N", "2a", 0.5648, 0, 0.8093], ["N", "2a", 0.7994, 0, 0.7177], ["Cl", "2a", 0.0527, 0, 0.4095], ["Cl", "2a", 0.3093, 0, 0.0992]], "relaxed_in": "r²SCAN", "starting_structure": "a calculated one from the Open Quantum Materials Database"}, "ground_state": {"method": "r²SCAN", "program": "dft", "energy_above_hull_meV_per_atom": 6, "magnetic_order": "none"}, "notes_on_the_results": {"notes": ["By Löwdin's projections, Cl1's p orbital along the axis of Vzz holds 1.81 electrons, and the two across it 1.85 each on average; Cl2's p orbital along the axis of Vzz holds 1.82 electrons, and the two across it 1.85 each on average. These counts move charge from anions to cations, so they compare only between sites with like neighbours, and to about 0.03 electron. In our tests an imbalance of under 0.2 electron followed the gradient poorly.", "Where the asymmetry is near 1, Vzz's sign and axis say little."]}, "run_times": {"this_property": ["r²SCAN single point with electric field gradients (7 atoms, 240 k-points): 17 s on 4 vCPUs (Intel Xeon).", "r²SCAN single point (7 atoms, 240 k-points): 22 s on 4 vCPUs (Intel Xeon).", "Together these used 2.6 vCPU-minutes."]}}